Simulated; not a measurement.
{"formula": "Rb2PbHgO4", "space_group": "C2", "property": "relaxed structure and formation energy", "method": {"name": "r²SCAN", "program": "dft", "known_error": "On oxides and halides in our tests, it missed measured formation enthalpies by 0.07 eV per atom and volumes by 1% on average. Its competing phases and elements may have used any of our builds. Put on one zero, their energies agreed within 0.13 meV per atom in nine of ten, but about one magnetic run in fifty ended in another state."}, "notes": ["A learned potential took the relaxation's first steps, and DFT finished it. No distortion of lower symmetry was looked for, except any that an order of spins or orbitals brings, so the crystal may be unstable against one.", "The values with spin–orbit coupling rest on a further run, with no atom moved. All the others leave it out. In our tests on four compounds of Pb, formation energies lay 0.12 eV per atom below measured enthalpies on average without the coupling, and 0.03 below with it.", "The hull is built from a list of measured and predicted phases of these elements, in the same method. Most of those were relaxed by a learned potential and then loosely by DFT, which in a few left the potential's cell as it was.", "Without spin–orbit coupling, which lowers free atoms of Tl, Pb, Bi and Po, the cohesive energy is too high.", "A label such as Rb1 counts that element's sites, in the structure's order.", "The formation energy is relative to bcc Rb, fcc Pb, solid Hg and O₂ molecules.", "Our list of phases has no other structure of this formula, so none was compared.", "The gap in r²SCAN is typically 20 to 30% too narrow, by our tests."], "structure": {"cell": {"a": 8.368, "b": 7.95, "c": 6.21, "beta": 130.17}, "sites": [["Rb", "2a", 0, 0, 0], ["Rb", "2b", 0, 0.2308, 0.5], ["Pb", "2a", 0, 0.5201, 0], ["Hg", "2b", 0, 0.717, 0.5], ["O", "4c", 0.1576, 0.6938, 0.9242], ["O", "4c", 0.2275, 0.4342, 0.3958]], "relaxed_in": "r²SCAN", "before_relaxation": {"source": "a calculated one from the Alexandria database", "space_group": "C2", "cell": {"a": 8.56, "b": 8.197, "c": 6.304, "beta": 130.57}, "sites": [["Rb", "2a", 0, 0, 0], ["Rb", "2b", 0, 0.2363, 0.5], ["Pb", "2a", 0, 0.5261, 0], ["Hg", "2b", 0, 0.7252, 0.5], ["O", "4c", 0.1583, 0.6958, 0.9279], ["O", "4c", 0.2261, 0.4349, 0.3945]]}}, "values": {"formation_energy_eV_per_atom": -1.092, "energy_above_hull_meV_per_atom": 35, "cohesive_energy_eV_per_atom": 3.11, "band_gap_eV": 1.46, "gap_is_direct": false, "least_direct_gap_eV": 1.88, "density_g_per_cm3": 6.76, "volume_Å3_per_atom": 19.73, "magnetic_order": "none", "formation_energy_with_spin_orbit_eV_per_atom": -1.071, "band_gap_with_spin_orbit_eV": 1.45, "least_direct_gap_with_spin_orbit_eV": 1.9, "dimensions_of_bonding": 3, "is_polar": true, "nearest_neighbours_Å": {"Pb–O": 2.02, "Hg–O": 2.06, "Rb–O": 2.8}, "neighbours": {"Rb1": "6 O (2 at 2.92, 2 at 2.95 and 2 at 3.01 Å)", "Rb2": "6 O (2 at 2.80, 2 at 2.87 and 2 at 3.05 Å)", "Pb": "4 O (2 at 2.02 and 2 at 2.16 Å) [PbO₄, with angles of 100, 101, 105 and 141°]", "Hg": "4 O (2 at 2.06 and 2 at 2.59 Å, the nearest two 170° apart) [HgO₄, with angles of 90, 96, 97 and 170°]", "O1": "1 Hg at 2.06 Å, 1 Pb at 2.16 Å (Hg–O–Pb 111°) and 3 Rb (1 at 2.80, 1 at 2.95 and 1 at 3.01 Å)", "O2": "1 Pb at 2.02 Å, 1 Hg at 2.59 Å and 3 Rb (1 at 2.87, 1 at 2.92 and 1 at 3.05 Å)"}, "shortest_distances_of_other_pairs_Å": {"Pb–Hg": 3.48, "Rb–Rb": 3.61, "Rb–Pb": 3.63, "Rb–Hg": 3.66}, "lowest_mixture_of_other_formulas": [{"formula": "Rb2Pb3O7", "space_group": "Pnma", "share_of_atoms": 0.5, "formation_energy_eV_per_atom": -1.226, "structure_is_by_analogy": true}, {"formula": "Rb2HgO2", "space_group": "I4/mmm", "share_of_atoms": 0.417, "formation_energy_eV_per_atom": -1.155, "structure_is_from": "the Materials Project"}, {"formula": "HgO", "space_group": "Pnma", "share_of_atoms": 0.083, "formation_energy_eV_per_atom": -0.403, "structure_is_from": "the Materials Project"}], "energy_above_that_mixture_meV_per_atom": 35}, "notes_on_the_results": {"notes": ["Through its 4 O, Pb shares corners with 4 Hg. Through its 4 O, Hg shares corners with 4 Pb. That count leaves out Rb.", "No moments survive from a start with parallel spins.", "The band gap is indirect, from a point near k = (0.98, 0, −0.19) to Γ. The least direct gap lies at Γ. Here k is in the reciprocal axes of the conventional cell."]}, "run_times": {"relaxation_and_ground_state": ["The learned potential PET-MAD, first guess at the structure, which DFT may not use (8 atoms): 10 s on 4 vCPUs (Intel Xeon).", "r²SCAN single point, 3 runs (8 atoms): from 9 s (45 k-points) to 15 s (245 k-points) on 4 vCPUs (Intel Xeon), summing to 34 s.", "r²SCAN relaxation (8 atoms, 60 k-points, 6 steps): 13 s on 4 vCPUs (Intel Xeon).", "r²SCAN single point with band energies, 3 runs (8 atoms, 60 k-points): from 8 s (bands at 15 k-points) to 20 s (bands at 135 k-points) on 4 vCPUs (Intel Xeon), summing to 37 s.", "r²SCAN+SOC single point with band energies (8 atoms, 45 k-points, bands at 13 k-points): 14 s on 16 vCPUs (Intel Xeon).", "Together these used 10 vCPU-minutes."]}}